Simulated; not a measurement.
{"material": "amorphous Ga₃₉Zn₃₃In₂₈ oxide", "family": "amorphous oxide semiconductors", "design": {"base": "Zn", "second": "In", "second_percent": 28, "third": "Ga", "third_percent": 39, "fourth": null, "fourth_percent": 0}, "nominal_atomic_percent": {"Ga": 16.7, "In": 11.99, "O": 57.17, "Zn": 14.13}, "method": "One cell of this glass, which learned potentials quenched from the melt and DFT then relaxed. One cell's values scatter about the glass's. Springs kept the hot anions from pairing. So fast a quench leaves more disorder than a real glass has, and the composition may really crystallise or unmix. VASP then calculated the cells in r²SCAN+rVV10 at one k-point, without spin. A cell counts as relaxed if no force is over 0.15 eV/Å. A learned potential proposes how the ions follow a strain or a field, and directions in which it slides are pinned. That can leave one cell's modulus a fifth too high. The moduli are Voigt's averages, an upper bound. Neighbours are counted within 1.32 times the cation's usual distance to its three nearest anions, and their means are over the cations. The mean bond length averages each kind of bond's median. The formation energy is from the elements' crystals and molecules, whose runs had their own cutoff and k-meshes, with no correction. The electrons' responses are plain r²SCAN's. ε∞ is from our DFT code, by perturbation theory on a 3×3×3 mesh, with the cells as VASP had relaxed them. The ions' part of κ is VASP's, with Born charges from a finite field at one k-point. The spectrum is VASP's, of independent electrons on a 3×3×3 mesh, with the empty bands raised by HSE06's shift. Tauc's line is fitted where α is 30,000 to 200,000 per cm, and no gap is given where it ends well below the cells' lowest transitions. The index is at 633 nm, from our DFT code's ε∞, with that spectrum's dispersion.", "check_against_measurements": {"summary": "Against measurements on dense films and bulk glasses of oxides and oxynitrides, this method's mean error, and its root-mean-square error in a change, were: density 1% low and 5% (45 cases); Young's modulus 18% low and 21% (29 cases); index 1% high and 3% (34 cases); dielectric constant κ 3% low and 37% (76 cases); Tauc gap 13% low and 23% (31 cases, and 1 with no value). Over amorphous materials of all sorts, they were 1% high and 2% for 50 bond lengths, and 1% high and 13% for 53 coordination numbers. No formation energy or thermal conductivity was compared. Those cases had ε∞ from VASP's finite field at one k-point, so the index and κ with our DFT code's ε∞ haven't been compared with measurements.", "properties": {"density": {"bar": "met", "least_change_taken_as_resolved": "12%"}, "Young's modulus": {"bar": "missed, with an error in a change of 21% (23% among films), against a bar of 11% and 64% for predicting no change", "least_change_taken_as_resolved": "26%"}, "refractive index": {"bar": "missed, with an error in a change of 4.1% among films, against a bar of 3.5% and 19% for predicting no change", "least_change_taken_as_resolved": "7%"}, "dielectric constant κ": {"bar": "missed, with an error in a change of 37% (45% among films), against a bar of 15% and 90% for predicting no change", "least_change_taken_as_resolved": "57%"}, "mean bond length": {"bar": "missed, with an error in a change of 2.7% among films, against a bar of 2% and 22% for predicting no change", "least_change_taken_as_resolved": "4%"}, "mean coordination number": {"bar": "missed, with an error in a change of 13% (15% among films), against a bar of 10% and 69% for predicting no change", "least_change_taken_as_resolved": "17%"}}}, "atoms_in_the_cell": {"Ga": 16, "In": 12, "O": 56, "Zn": 14}, "density_g_per_cm3": 5.951, "youngs_modulus_gpa": 107.777, "mean_coordination": 4.929, "mean_bond_length_angstrom": 2.027, "formation_energy_ev_per_atom": -1.82, "static_dielectric_constant": 14.075, "refractive_index": 2.064, "bulk_modulus_gpa": 124.575, "shear_modulus_gpa": 39.746, "electronic_dielectric_constant": 4.067, "hse06_gap_between_levels_at_gamma_ev": 2.348, "failures": [], "structure_from_the_learned_potential": {"cubic_cell_side_angstrom": 10.654, "positions_angstrom": {"Ga": [[5.027, 7.657, 9.546], [6.713, 9.29, 2.762], [2.472, 5.558, 10.55], [5.645, 4.814, 0.357], [7.887, 6.758, 0.96], [6.613, 2.015, 0.117], [0.402, 6.714, 2.612], [2.284, 9.1, 5.665], [1.99, 0.171, 2.576], [7.875, 7.464, 7.833], [6.696, 2.225, 5.702], [1.38, 1.426, 6.384], [10.302, 9.516, 7.501], [9.433, 1.463, 1.461], [0.079, 6.665, 6.097], [3.732, 3.33, 5.938]], "In": [[4.461, 0.262, 5.088], [7.934, 9.7, 10.173], [7.882, 3.727, 2.847], [2.735, 5.772, 4.504], [0.883, 4.179, 8.164], [6.38, 5.367, 6.15], [10.25, 4.22, 0.52], [0.284, 0.951, 9.599], [4.416, 2.824, 2.666], [9.608, 0.678, 4.478], [8.314, 7.111, 4.113], [10.645, 7.102, 9.605]], "O": [[8.075, 2.882, 7.12], [3.249, 3.747, 4.186], [4.462, 9.51, 9.514], [6.293, 0.534, 6.526], [0.806, 6.097, 0.782], [8.208, 2.327, 4.548], [2.632, 10.224, 4.218], [6.15, 6.571, 0.032], [6.785, 8.728, 8.598], [0.126, 0.428, 2.772], [3.941, 9.364, 6.471], [3.867, 4.387, 0.31], [9.811, 5.006, 9.25], [7.479, 5.715, 7.8], [4.829, 6.919, 7.834], [1.037, 10.208, 6.465], [0.832, 8.997, 9.066], [3.466, 6.58, 2.738], [9.024, 10.41, 6.236], [7.863, 5.068, 4.582], [5.824, 4.405, 2.268], [0.915, 5.231, 3.581], [6.856, 0.79, 9.404], [2.669, 4.587, 6.733], [4.859, 1.793, 0.795], [1.135, 8.389, 2.444], [5.715, 9.404, 4.288], [9.486, 10.388, 0.726], [6.808, 7.358, 2.609], [6.42, 9.711, 1.048], [9.311, 7.32, 2.162], [4.856, 6.252, 5.038], [5.456, 1.84, 4.203], [2.258, 0.848, 9.936], [3.196, 1.613, 6.285], [8.356, 4.996, 1.224], [8.359, 9.669, 3.582], [5.51, 3.508, 6.361], [10.49, 4.93, 6.462], [10.029, 3.073, 2.371], [1.696, 6.068, 8.815], [0.366, 2.219, 5.038], [1.934, 7.28, 5.983], [9.353, 10.543, 8.71], [10.239, 7.497, 4.605], [0.534, 2.141, 7.824], [3.055, 9.916, 1.369], [3.384, 7.269, 10.514], [7.606, 1.91, 1.687], [6.641, 3.665, 9.974], [1.522, 3.781, 10.237], [9.771, 7.691, 7.462], [7.236, 7.736, 5.976], [2.425, 2.013, 2.269], [9.638, 2.297, 10.439], [8.674, 7.652, 10.128]], "Zn": [[10.014, 9.222, 2.192], [3.088, 6.334, 7.542], [5.558, 10.345, 8.165], [7.353, 9.696, 5.522], [4.705, 10.507, 0.6], [9.382, 3.571, 5.722], [8.18, 1.126, 7.828], [2.905, 8.019, 1.672], [5.288, 6.231, 3.032], [8.104, 4.164, 8.746], [5.154, 7.945, 6.025], [1.132, 3.206, 3.398], [2.527, 9.546, 9.79], [2.883, 2.463, 0.169]]}}, "structure_relaxed_by_dft": {"cubic_cell_side_angstrom": 10.63, "positions_angstrom": {"Ga": [[5.04, 7.658, 9.495], [6.69, 9.266, 2.751], [2.475, 5.556, 10.537], [5.647, 4.812, 0.355], [7.869, 6.746, 0.946], [6.605, 2.015, 0.109], [0.408, 6.722, 2.634], [2.279, 9.073, 5.64], [1.98, 0.16, 2.551], [7.876, 7.433, 7.86], [6.679, 2.235, 5.686], [1.372, 1.416, 6.386], [10.271, 9.491, 7.481], [9.417, 1.46, 1.472], [0.08, 6.639, 6.081], [3.714, 3.316, 5.95]], "In": [[4.452, 0.271, 5.074], [7.907, 9.687, 10.139], [7.861, 3.717, 2.847], [2.73, 5.745, 4.498], [0.881, 4.165, 8.152], [6.35, 5.375, 6.179], [10.24, 4.215, 0.537], [0.278, 0.915, 9.601], [4.388, 2.83, 2.649], [9.585, 0.679, 4.473], [8.285, 7.084, 4.108], [0.002, 7.096, 9.598]], "O": [[8.056, 2.881, 7.098], [3.231, 3.724, 4.186], [4.453, 9.502, 9.472], [6.266, 0.535, 6.492], [0.814, 6.102, 0.797], [8.189, 2.315, 4.527], [2.628, 10.219, 4.206], [6.139, 6.572, 0.028], [6.755, 8.713, 8.57], [0.11, 0.445, 2.754], [3.933, 9.339, 6.458], [3.865, 4.384, 0.329], [9.806, 5.008, 9.248], [7.473, 5.686, 7.811], [4.844, 6.877, 7.79], [1.024, 10.176, 6.439], [0.824, 8.998, 9.069], [3.443, 6.531, 2.715], [8.995, 10.39, 6.222], [7.838, 5.049, 4.588], [5.82, 4.387, 2.268], [0.906, 5.217, 3.585], [6.835, 0.795, 9.366], [2.645, 4.577, 6.735], [4.845, 1.806, 0.786], [1.14, 8.407, 2.45], [5.682, 9.371, 4.279], [9.47, 10.359, 0.709], [6.789, 7.335, 2.6], [6.405, 9.684, 1.032], [9.29, 7.309, 2.145], [4.842, 6.228, 5.017], [5.439, 1.85, 4.18], [2.256, 0.834, 9.919], [3.197, 1.593, 6.305], [8.333, 4.98, 1.219], [8.34, 9.649, 3.575], [5.491, 3.512, 6.363], [10.46, 4.906, 6.452], [10.003, 3.081, 2.38], [1.692, 6.07, 8.794], [0.368, 2.209, 5.032], [1.934, 7.251, 5.962], [9.32, 10.512, 8.695], [10.218, 7.48, 4.581], [0.515, 2.124, 7.829], [3.07, 9.883, 1.36], [3.385, 7.269, 10.472], [7.584, 1.894, 1.694], [6.631, 3.663, 9.936], [1.524, 3.775, 10.217], [9.763, 7.663, 7.449], [7.231, 7.701, 5.965], [2.411, 2.01, 2.251], [9.618, 2.298, 10.419], [8.649, 7.635, 10.071]], "Zn": [[9.972, 9.208, 2.191], [3.083, 6.339, 7.524], [5.534, 10.346, 8.127], [7.33, 9.664, 5.52], [4.697, 10.505, 0.574], [9.355, 3.566, 5.694], [8.176, 1.128, 7.796], [2.915, 7.997, 1.671], [5.276, 6.203, 3.027], [8.12, 4.133, 8.737], [5.149, 7.935, 5.976], [1.137, 3.19, 3.399], [2.533, 9.499, 9.778], [2.888, 2.457, 0.144]]}}, "run_times": ["r²SCAN response to a field in our DFT code, 4 runs (98 atoms): 24 to 29 s each on one H100."]}